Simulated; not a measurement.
{"material": "amorphous Sb₃₄Ge₅Se₅₆S₅", "nominal_atomic_percent": {"Ge": 5.0, "S": 5.0, "Sb": 34.0, "Se": 56.0}, "how_its_cells_were_made": "A learned potential (a NEP) cooled 6 melts of about 100 atoms (starting temperature 1200 K) at 0.7 K/ps, under 0.3 GPa, and another, PET-MAD, annealed them. VASP, in r²SCAN+rVV10 without spin, then relaxed each glass's atoms and volume at 0 K. The melts were cooled under a load, which was chosen to bring six trial glasses near their measured densities. So fast a quench leaves more disorder than a real glass has, and the composition may really crystallise or unmix.", "cell": "Number 5 of 6. One cell's values scatter about the glass's.", "atoms_in_the_cell": {"Ge": 5, "S": 5, "Sb": 34, "Se": 56}, "structure": {"method": "A learned potential's quench, last relaxed in r²SCAN+rVV10 by our DFT code.", "cubic_cell_side_angstrom": 14.537, "positions_angstrom": {"Ge": [[13.14, 7.26, 4.13], [0.04, 14.08, 1.7], [9.82, 11.13, 11.79], [3.8, 12.49, 9.35], [1.31, 2.54, 12.22]], "S": [[4.04, 2.84, 7.88], [7.75, 1.28, 7.51], [12.47, 6.38, 6.05], [6.2, 10.83, 2.97], [2.02, 14.42, 0.75]], "Sb": [[9.76, 2.68, 7.82], [12.29, 12.43, 9.68], [9.49, 6.71, 8.67], [7.21, 5.83, 5.58], [4.95, 10.14, 13.57], [1.53, 10.3, 7.03], [4.47, 4.89, 2.93], [9.14, 11.19, 7.73], [10.42, 0.38, 1.97], [3.33, 4.79, 6.54], [7.54, 14.16, 9.31], [6.83, 0.6, 1.97], [1.5, 7.73, 14.16], [12.64, 8.96, 12.6], [1.92, 13.68, 12.1], [3.9, 4.1, 10.02], [1.2, 1.62, 8.01], [3.23, 2.17, 0.68], [12.81, 2.88, 10.29], [4.78, 6.18, 13.59], [9.52, 10.88, 4.06], [9.1, 3.73, 3.01], [7.92, 14.25, 13.18], [14.23, 5.99, 7.71], [12.5, 11.43, 1.75], [5.59, 11.63, 5.42], [7.44, 8.06, 11.66], [12.01, 5.56, 1.03], [1.59, 8.61, 3.55], [4.12, 12.21, 2.18], [14.47, 13.89, 5.43], [9.85, 4.46, 12.35], [5.29, 8.55, 3.65], [1.33, 10.01, 10.93]], "Se": [[10.15, 6.86, 11.19], [8.5, 13.11, 1.7], [13.69, 8.49, 0.44], [11.48, 12.62, 3.88], [3.56, 6.29, 8.65], [13.93, 11.2, 12.23], [14.21, 0.85, 12.11], [1.31, 4.22, 10.51], [12.43, 4.06, 12.62], [2.28, 0.35, 6.04], [13.96, 1.01, 3.45], [0.37, 11.91, 2.57], [9.64, 5.83, 0.03], [12.81, 13.56, 0.17], [1.29, 3.66, 14.3], [0.92, 7.53, 11.65], [2.19, 7.95, 6.03], [2.76, 2.93, 3.11], [2.96, 11.26, 4.32], [13.33, 0.83, 7.26], [7.27, 6.94, 3.2], [10.99, 10.12, 9.9], [7.53, 11.2, 11.56], [9.05, 1.75, 14.52], [11.64, 3.45, 2.54], [5.66, 4.22, 0.74], [8.13, 4.5, 8.79], [6.13, 9.11, 6.01], [10.49, 1.78, 10.2], [3.76, 10.3, 8.38], [5.85, 8.08, 0.48], [5.19, 13.9, 8.05], [9.56, 4.87, 5.31], [6.68, 5.46, 12.01], [5.56, 14.2, 14.38], [0.79, 3.89, 6.42], [4.98, 14.13, 3.64], [13.81, 9.54, 4.38], [12.11, 4.92, 8.77], [10.74, 13.31, 11.65], [3.34, 1.34, 11.92], [7.34, 8.13, 9.09], [6.0, 3.66, 4.65], [10.86, 13.12, 7.62], [0.44, 6.16, 3.18], [6.99, 1.24, 11.25], [11.18, 7.31, 2.82], [2.39, 10.17, 14.21], [9.08, 1.35, 4.06], [8.23, 12.6, 5.5], [10.52, 10.0, 13.76], [4.47, 12.5, 11.58], [14.37, 9.48, 8.83], [1.55, 13.3, 9.47], [10.35, 9.53, 6.15], [4.72, 8.54, 11.58]]}}, "density": {"method": "The volume that VASP's r²SCAN+rVV10 gave after the learned potential's quench.", "known_error": "It was about 4% under the measured density in 32 chalcogenide glasses and films.", "g_per_cm3": 4.91}, "thermal_conductivity": {"method": "Calculated by the harmonic theory of Allen and Feldman, in r²SCAN+rVV10 without spin, by our plane-wave PAW DFT code. That relaxed the cell's atoms again at its volume, to 0.003 eV/Å, and found its force constants by perturbation theory, at 300 eV and Γ. They were interpolated to 4×4×4 wavevectors, with the long-ranged forces of the Born charges. A mode's diffusivity sums its couplings to the others by the heat flux, and we gave that sum's delta function a Gaussian's standard deviation of 0.35 meV, which is four spacings of the lower half of the modes. The modes have Bose–Einstein statistics, and the structure is frozen at every temperature. Anharmonicity, the long free paths of sound waves, any electrons' heat and a film's interfaces are left out.", "known_error": "It usually reads low, and it failed its check on changes. For about 35 chalcogenide glasses and films at room temperature, it gave a median of about 0.75 of the measured value, and 0.6 to 1.15 for eight in ten. Most bulk selenides read about 0.7, as did Ge₂Sb₂Te₅, the best-measured film, while one laboratory's films and two Te-rich glasses mostly read high. It followed the changes among bulk Ge–Ga–Se glasses, but among like tellurides it did worse than assuming none. Other temperatures are unchecked, and many such glasses soften or crystallise below 600 K.", "at_300_k_w_per_m_k": 0.158, "along_x_y_and_z_at_300_k_w_per_m_k": [0.157, 0.151, 0.167], "by_temperature_w_per_m_k": {"100 K": 0.141, "150 K": 0.151, "200 K": 0.155, "250 K": 0.157, "300 K": 0.158, "400 K": 0.16, "500 K": 0.16, "600 K": 0.16}}, "dielectric_response": {"method": "Perturbation theory in r²SCAN+rVV10 by our DFT code, on one shifted k-point, with the ions' part from the harmonic modes at Γ. One soft mode can dominate that part in a cell.", "known_error": "These weren't checked against measurements, and defect levels in a quenched cell's gap can inflate them. In 99 chalcogenide cells the electronic constant was a median 6% above that of a method in VASP, and the static one 9%.", "electronic_dielectric_constant": 8.84, "static_dielectric_constant": 21.0, "mean_born_charges_e": {"Ge": 2.58, "S": -2.06, "Sb": 3.07, "Se": -1.91}}, "run_times": ["r²SCAN+rVV10 relaxation, perturbation theory with a field and Allen–Feldman sums in our DFT code (100 atoms): 1,062 s on 16 vCPUs (AMD EPYC)."]}